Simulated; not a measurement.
{"formula": "Ca3In2", "space_group": "C2/c", "property": "relaxed structure and formation energy", "method": {"name": "r²SCAN", "program": "dft", "known_error": "On alloys and other crystals with few anions or none in our tests, it missed measured formation enthalpies by 0.05 eV per atom and volumes by 1.5% on average. Its competing phases and elements may have used any of our builds. Put on one zero, their energies agreed within 0.13 meV per atom in nine of ten, but about one magnetic run in fifty ended in another state."}, "notes": ["A learned potential took the relaxation's first steps, and DFT finished it. No distortion of lower symmetry was looked for, except any that an order of spins or orbitals brings, so the crystal may be unstable against one.", "The hull is built from a list of measured and predicted phases of these elements, in the same method. Most of those were relaxed by a learned potential and then loosely by DFT, which in a few left the potential's cell as it was.", "The states at the Fermi level are averaged over about 0.1 eV.", "A label such as Ca1 counts that element's sites, in the structure's order.", "The formation energy is relative to fcc Ca and tetragonal In."], "structure": {"cell": {"a": 8.875, "b": 8.55, "c": 8.754, "beta": 110.02}, "sites": [["Ca", "4e", 0, 0.1795, 0.25], ["Ca", "8f", 0.2012, 0.4546, 0.9735], ["In", "8f", 0.1016, 0.2098, 0.6519]], "relaxed_in": "r²SCAN", "before_relaxation": {"source": "a calculated one from the Open Quantum Materials Database", "space_group": "C2/c", "cell": {"a": 8.865, "b": 8.541, "c": 8.743, "beta": 109.9}, "sites": [["Ca", "4e", 0, 0.1796, 0.25], ["Ca", "8f", 0.1987, 0.4536, 0.9735], ["In", "8f", 0.1046, 0.2094, 0.6507]]}}, "values": {"formation_energy_eV_per_atom": -0.499, "energy_above_hull_meV_per_atom": 16, "cohesive_energy_eV_per_atom": 2.71, "band_gap_eV": 0.0, "states_at_fermi_level_per_eV_per_atom": 0.58, "unenhanced_sommerfeld_coefficient_mJ_per_K2_per_mol_of_atoms": 1.37, "density_g_per_cm3": 3.72, "volume_Å3_per_atom": 31.21, "magnetic_order": "none", "dimensions_of_bonding": 3, "is_polar": false, "nearest_neighbours_Å": {"In–In": 2.89, "Ca–In": 3.22}, "neighbours": {"Ca1": "6 In (2 at 3.33, 2 at 3.47 and 2 at 3.63 Å) and 6 Ca (2 at 3.49, 2 at 3.80 and 2 at 3.97 Å)", "Ca2": "6 In at 3.22 to 3.64 Å and 5 Ca at 3.49 to 3.97 Å", "In": "1 In at 2.89 Å and 9 Ca at 3.22 to 3.64 Å"}, "lowest_mixture_of_other_formulas": [{"formula": "Ca2In", "space_group": "Pnma", "share_of_atoms": 0.6, "formation_energy_eV_per_atom": -0.468, "structure_is_from": "the Materials Project"}, {"formula": "CaIn", "space_group": "I4/mmm", "share_of_atoms": 0.4, "formation_energy_eV_per_atom": -0.586, "structure_is_from": "the Materials Project"}], "energy_above_that_mixture_meV_per_atom": 16}, "notes_on_the_results": {"notes": ["Another structure of this formula, one from Alexandria in space group P4_2/mnm, is level with the crystal, and has nearly the same volume.", "No lower state came from starting with parallel or opposed spins."]}, "run_times": {"relaxation_and_ground_state": ["The learned potential PET-MAD, first guess at the structure, which DFT may not use (10 atoms): 14 s on 4 vCPUs (Intel Xeon).", "r²SCAN single point, 2 runs (10 atoms): 14 s (96 k-points, light settings) and 20 s (32 k-points, spin-polarised) on 4 vCPUs (AMD EPYC).", "r²SCAN single point, 9 runs: from 10 s (10 atoms, 300 k-points) to 24 s (10 atoms, 96 k-points, spin-polarised, light settings) on 16 vCPUs, summing to 2.1 min.", "r²SCAN relaxation (10 atoms, 147 k-points, 6 steps): 15 s on 16 vCPUs (AMD EPYC).", "r²SCAN single point with band energies (10 atoms, 144 k-points, bands at 222 k-points): 20 s on 16 vCPUs (AMD EPYC).", "Together these used 47 vCPU-minutes."]}}